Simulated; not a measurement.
{"formula": "CaMgAu5", "space_group": "I-4m2", "property": "Bader charges", "method": {"name": "r²SCAN, with Bader's analysis of the density", "program": "our DFT code", "known_error": "In our tests on over 100 crystals, our DFT code's and VASP's mean charges of an element differed by 0.01 e in the median, and by about 0.3 e at most, in perchlorates, where our DFT code's match a calculation with all the electrons."}, "notes": ["Sites are numbered by element in the order of the structure's list, and are given only where an element's atoms differ by 0.05 e or more.", "A Bader charge is not an oxidation state: in a salt it's usually smaller, and in an alloy it also counts how the atoms share the space.", "Our own script averages the atoms' charges, and gives any maximum of the density on a bond between two like atoms of a non-metal or metalloid to those atoms.", "Electrons between the atoms, as in an electride, count as an atom's unless the density has a maximum there.", "The values leave out spin–orbit coupling."], "structure": {"cell": {"a": 7.115, "c": 5.367}, "sites": [["Ca", "2a", 0, 0, 0], ["Mg", "2c", 0, 0.5, 0.25], ["Au", "2d", 0, 0.5, 0.75], ["Au", "8g", 0.3021, 0.3021, 0]], "relaxed_in": "r²SCAN", "starting_structure": "a calculated one, made by putting other elements into a structure from the Materials Project or the Crystallography Open Database and relaxing it with the learned potential PET-OMat"}, "values": {"mean_charges_e": {"Ca": 1.49, "Mg": 1.62, "Au": -0.62}, "charges_of_unlike_sites_e": {"Au1": -0.49, "Au2": -0.66}, "mean_basin_volumes_Å3": {"Ca": 13.4, "Mg": 5.7, "Au": 23.4}}, "ground_state": {"method": "r²SCAN", "program": "our DFT code", "energy_above_hull_meV_per_atom": 0, "magnetic_order": "none"}, "run_times": {"this_property": ["Our DFT code, r²SCAN single point with Bader charges (7 atoms, 9×9×9 k-mesh): 26 s on 4 vCPUs (AMD EPYC)."]}}